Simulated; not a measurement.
{"formula": "PdInGa2", "space_group": "Cmcm", "property": "optical response and colour of a metal", "method": {"name": "r²SCAN", "program": "dft", "known_error": "In our tests on 21 metals, its reflectance near 633 nm missed the measured one by 4 percentage points in the median, but by 19 to 28 in copper, TiN and AuAl₂, and in an earlier test by 38 in VN."}, "notes": ["The spectrum is that of independent particles, without local fields or spin–orbit coupling. The free electrons' damping isn't calculated, but taken as 0.1 eV. The transitions between bands are smeared by 0.1 eV, and their lifetimes, which would smooth peaks and dips, are left out.", "A reflectance is a flat surface's at normal incidence, and the colour is that of its mirror reflection in daylight. They and ε are means over polarisations. The film is free-standing and has that mean ε, and the sunlight is AM1.5G. The sphere is far smaller than the wavelength, and a value for a range is a mean over photon energy.", "The lowest plasmon is taken as the first energy at which ε₁ rises through zero with an ε₂ under 2, or under 5 if that zero is sharp. The strongest peak of energy loss can lie far higher. Over 8 eV ε₁ often grazes zero, so the plasmon can be many eV wide, and another zero could have counted. Its energy hasn't been tested against measurement."], "values": {"unscreened_plasma_energy_of_free_electrons_eV": 5.91, "least_unscreened_plasma_energy_over_polarisations_eV": 5.53, "polarisation_of_plasmon_and_onset": "along a", "lowest_plasmon_eV": 13.63, "interband_onset_eV": null, "reflectance_percent": {"450 nm": 74, "550 nm": 72, "633 nm": 72, "650 nm": 72}, "permittivity_at_633_nm": {"ε1": -19, "ε2": 36}, "interband_ε2": {"0.5 eV": 53, "0.75 eV": 47, "1 eV": 59, "1.25 eV": 60, "1.5 eV": 45, "2 eV": 34, "3 eV": 12, "5 eV": 6.2}, "plasmonic_quality_−ε1/ε2_at_633_nm": 0.52, "colour_CIELAB": {"L*": 88, "a*": 0, "b*": -1, "C*": 1}, "sunlight_absorbed_by_an_opaque_piece_percent": 28, "daylight_through_a_10_nm_film_percent": 12, "width_of_hyperbolic_range_eV": 0.0, "absorption_of_a_small_sphere_in_water_um2_per_um3": {"400 to 700 nm": 9.2, "700 to 1350 nm": 2.8}, "mean_interband_ε2_from_800_to_2500_nm": 53}, "structure": {"cell": {"a": 3.882, "b": 9.222, "c": 8.08}, "sites": [["Pd", "4c", 0, 0.2118, 0.25], ["In", "4c", 0, 0.9261, 0.25], ["Ga", "8f", 0, 0.359, 0.5398]], "relaxed_in": "r²SCAN", "starting_structure": "a calculated one from the Alexandria database"}, "ground_state": {"method": "r²SCAN", "program": "dft", "energy_above_hull_meV_per_atom": 39, "magnetic_order": "none"}, "notes_on_the_results": {"notes": ["The free electrons' plasma energy is 5.91 eV (6.6 along a, 5.6 along b and 5.5 along c). The plasmon is given for light polarised along a, where the crystal conducts best. With the transitions between bands, the lowest plasmon lies at 13.63 eV, where that polarisation's ε₁ rises through zero and ε₂, with the free electrons' part, is 0.69.", "Up to 8 eV, the mean ε₂ of the transitions between bands has a local peak of 60 at 1.2 eV. For light polarised along a, the ε₂ of the transitions between bands is already over 1 at 0.3 eV, the lowest energy that is looked at, so no onset is given. A clear window, in which it stays under 1 just above the plasmon, is looked for only where the plasmon lies under 5 eV.", "At 633 nm, by axis, ε is −20 + 30i along a, −29 + 46i along b and −7.1 + 33i along c. Depending on the polarisation, it reflects 73% along a, 77% along b and 65% along c, a contrast of 12 points.", "The absorption of a small sphere of it in water has no strong, clear peak between 0.5 and 5 eV, but rises to 86 μm² per μm³ by 5 eV. The sphere's plasmon needs ε₁ near −3.5 and a small ε₂.", "From 0.78 eV to 1.27 eV, ε₁ is negative for one polarisation and positive for another. But to count as hyperbolic it has to be larger in size than ε₂ in both, and no such range is 0.05 eV wide. Within that stretch it comes nearest at 1.00 eV, where ε is −18 + 65i along a, 16 + 62i along b and −1.9 + 59i along c."]}, "run_times": {"this_property": ["r²SCAN single point with independent-particle optics (8 atoms, 432 k-points, 216-point k-mesh for the optics, 111 bands, k·p interpolation between the k-points): 1.9 min on 4 vCPUs (AMD EPYC)."]}}